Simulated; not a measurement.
{"formula": "Cu2ZnGeTe4", "space_group": "I-42m", "property": "surface energy and work function", "of": {"face": "(0 0 1)", "termination": "half a plane of Cu, with 2 Te at 1.40 Å beneath it as cut"}, "method": {"name": "r²SCAN+rVV10 on a slab", "program": "dft", "known_error": "In our r²SCAN tests, work functions were 0.2 eV too low on average and up to 0.7 (37 faces of 16 crystals), and five elements' mean surface energies within 21% of measurement; compounds' are untested."}, "notes": ["The surface stress is rough: in our test on one face of a metal, it went from 0.8 to 1.9 N/m with the mesh and the thickness.", "The cut leaves half of one plane on each side, and a face that ends in a whole plane can have very different values.", "The cut breaks 11.1 Cu–Te (2.54 Å) bonds per nm², for the two new faces together.", "The slab is bare and stoichiometric. A learned potential (PET-OMat) chose its cut and starting positions, from which r²SCAN+rVV10 relaxed it. A reconstruction may have been missed, and no other thickness was tried.", "The values leave out spin–orbit coupling.", "The remaining notes are on the crystal's structure and ground state.", "r²SCAN+rVV10 puts Cu's and Ag's filled d levels too high, so such a compound's gap is typically 0.6 to 1.1 eV too narrow, and can close."], "caution": "Some of these results are doubtful; see the notes after them.", "structure": {"cell": {"a": 5.994, "c": 11.917}, "sites": [["Cu", "4d", 0, 0.5, 0.25], ["Zn", "2a", 0, 0, 0], ["Ge", "2b", 0, 0, 0.5], ["Te", "8i", 0.2487, 0.2487, 0.3674]], "relaxed_in": "r²SCAN+rVV10", "starting_structure": "a calculated one from the Materials Project", "slab": {"atoms": 24, "thickness_A": 17.9, "surface_cell": {"a": 5.99, "b": 5.99, "gamma": 90.0}}}, "values": {"surface_energy_J_per_m2": 0.52, "work_function_eV": null, "tensile_surface_stress_averaged_over_directions_N_per_m": 0.1, "outer_atoms_move_out_from_slab_middle_A": {"Cu": -1.19}}, "ground_state": {"method": "r²SCAN+rVV10", "program": "dft", "energy_above_hull_meV_per_atom": 14, "magnetic_order": "none"}, "notes_on_the_results": {"notes": ["The crystal has next to no gap, but the slab has one of 0.27 eV, and its Fermi level is taken at the middle of that. So its levels are unreliable, and aren't given as values.", "Relaxing moves Cu atoms by up to 1.2 Å, so the values are of a face that has rearranged, and may no longer end as it was cut."]}, "run_times": {"this_property": ["The learned potential PET-OMat, first guess at the structure, which DFT may not use (8 atoms): 9 s on 4 vCPUs (AMD EPYC).", "The learned potential PET-OMat, screening and relaxations of candidate slabs, 3 runs (at most 112 atoms): from 40 s (1 face) to 4.0 min (13 faces) on 16 vCPUs (AMD EPYC), summing to 5.4 min.", "r²SCAN+rVV10 relaxation in a fixed cell, 3 runs (24 atoms, cell with vacuum, 6 steps): from 47 s (49 k-points) to 75 s (25 k-points) on 16 vCPUs, summing to 3.1 min.", "r²SCAN+rVV10 single point, 6 runs: from 20 s (8 atoms, 1,024 k-points) to 69 s (24 atoms, 56 k-points, cell with vacuum) on 16 vCPUs (AMD EPYC), summing to 4.8 min.", "r²SCAN+rVV10 single point with band energies (24 atoms, 100 k-points, bands at 28 k-points, cell with vacuum): 89 s on 16 vCPUs (Intel Xeon).", "Together these used 4.0 vCPU-hours.", "These runs were for 3 cuts of its faces together."]}}